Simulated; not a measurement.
{"formula": "C4H11NO6P2", "space_group": "P-1", "property": "relaxed structure and formation energy", "method": {"name": "r²SCAN+rVV10", "program": "dft", "known_error": "On molecular and organic crystals with hydrogen in our tests, none with a Hubbard U, it put 14 formation energies 0.1 eV per atom below their measured enthalpies, and made volumes 5% too small, on average. Its competing phases and elements may have used any of our builds. Put on one zero, their energies agreed within 0.13 meV per atom in nine of ten, but about one magnetic run in fifty ended in another state."}, "notes": ["The hull is built from a list of measured and predicted phases of these elements, in the same method. Most of those were relaxed by a learned potential and then loosely by DFT, which in a few left the potential's cell as it was.", "The formation energy leaves out zero-point energy, which matters with so much hydrogen, and in our tests those of compounds rich in N–H bonds lay 0.06 to 0.19 eV per atom below their measured enthalpies.", "The cohesive energy is relative to free atoms, and not to free molecules.", "An organic compound can lie far above the hull and still keep, since its bonds change only over high barriers.", "The groups are judged by their atoms' distances, and leave out bonds to metals.", "A label such as C1 counts that element's sites, in the structure's order.", "The formation energy is relative to graphite, H₂ molecules, black P (measured enthalpies usually start from red P or else from white P, which lies higher), O₂ molecules and N₂ molecules.", "Our list of phases has no other structure of this formula, so none was compared.", "In a crystal of molecules, the gap in r²SCAN+rVV10 was typically 35 to 45% narrower than by G₀W₀ in our tests."], "values": {"formation_energy_eV_per_atom": -0.891, "energy_above_hull_meV_per_atom": 91, "cohesive_energy_eV_per_atom": 4.45, "band_gap_eV": 6.36, "gap_is_direct": false, "least_direct_gap_eV": 6.49, "density_g_per_cm3": 1.9, "volume_Å3_per_atom": 8.42, "magnetic_order": "none", "covalent_groups_of_non_metals_per_formula_unit": {"C4H11NO6P2": 1}, "dimensions_of_bonding": 0, "is_polar": false, "nearest_neighbours_Å": {"H–O": 1.02, "H–N": 1.03, "C–H": 1.09, "C–N": 1.5, "P–O": 1.5}, "neighbours": {"C1": "2 H at 1.09 Å (110° apart), 1 N at 1.50 Å and 1 C at 1.52 Å (N–C–C 102°)", "C2": "1 N at 1.52 Å, 1 C at 1.56 Å (N–C–C 104°) and 2 P at 1.84 and 1.85 Å", "C3 and C4": "2 H at 1.09 Å (107 to 110° apart) and 2 C at 1.52 to 1.56 Å (C–C–C 103 to 105°)", "H1, H5, H6, H7, H10 and H11": "1 C at 1.09 Å", "H2": "1 N at 1.05 Å, facing 1 O at 1.70 Å (N–H···O 161°)", "H3": "1 N at 1.03 Å, facing 1 O at 1.76 Å (N–H···O 158°)", "H4": "2 O at 1.06 and 1.39 Å (174° apart)", "H8 and H9": "1 O at 1.02 Å, facing 1 O at 1.50 to 1.54 Å (O–H···O 172 to 179°)", "P1 and P2": "3 O at 1.50 to 1.57 Å and 1 C at 1.84 to 1.85 Å", "O1 and O4": "1 H at 1.39 to 1.50 Å and 1 P at 1.50 to 1.52 Å", "O2, O5 and O6": "1 H at 1.02 to 1.06 Å and 1 P at 1.54 to 1.57 Å", "O3": "1 P at 1.50 Å", "N": "2 H at 1.03 and 1.05 Å (105° apart) and 2 C at 1.50 and 1.52 Å (C–N–C 107°)"}, "lowest_mixture_of_other_formulas": [{"formula": "CH5PO3", "space_group": "P2_1/c", "share_of_atoms": 0.417, "formation_energy_eV_per_atom": -1.091, "structure_is_from": "the Materials Project"}, {"formula": "(NH4)4P4O12", "space_group": "Cmce", "share_of_atoms": 0.375, "formation_energy_eV_per_atom": -1.334, "structure_is_from": "the Materials Project"}, {"formula": "CH4", "space_group": "I-43m", "share_of_atoms": 0.104, "formation_energy_eV_per_atom": -0.258, "structure_is_from": "the Materials Project"}, {"formula": "C", "share_of_atoms": 0.104}], "energy_above_that_mixture_meV_per_atom": 91}, "measured": ["Measured at an unlisted temperature: a = 6.770 Å, b = 7.814 Å, c = 8.526 Å, α = 78.71°, β = 85.55° and γ = 71.80° (Olive et al., Acta Crystallographica C, 2000; COD 2010995). The relaxed volume is 3.8% smaller. In the measured cell, the relaxed fractional coordinates put every atom but H within 0.13 Å of its measured place, and every H within 0.28 Å. A measured place of H is often rough, above all where it was found with X-rays, which hardly see H and put it too near the atom that it is bonded to.", "Measured: volume 8.68 Å³/atom (150 K, diffraction).", "Measured: volume 8.75 Å³/atom (293 K, diffraction).", "Measured: volume 8.66 Å³/atom (100 K, diffraction)."], "structure": {"cell": {"a": 6.648, "b": 7.637, "c": 8.493, "alpha": 78.93, "beta": 86.07, "gamma": 72.78}, "sites": [["C", "2i", 0.0846, 0.0957, 0.2417], ["C", "2i", 0.2482, 0.3319, 0.2742], ["C", "2i", 0.2782, 0.0739, 0.1335], ["C", "2i", 0.4108, 0.168, 0.2092], ["H", "2i", 0.0529, 0.9208, 0.8095], ["H", "2i", 0.0469, 0.6231, 0.8362], ["H", "2i", 0.0567, 0.6723, 0.6384], ["H", "2i", 0.0862, 0.2505, 0.6778], ["H", "2i", 0.1186, 0.0058, 0.3588], ["H", "2i", 0.2324, 0.1458, 0.0115], ["H", "2i", 0.3599, 0.9277, 0.133], ["H", "2i", 0.3722, 0.6626, 0.4976], ["H", "2i", 0.4321, 0.4512, 0.8781], ["H", "2i", 0.5028, 0.0701, 0.3071], ["H", "2i", 0.479, 0.7816, 0.8755], ["P", "2i", 0.233, 0.5598, 0.1469], ["P", "2i", 0.3028, 0.3364, 0.4833], ["O", "2i", 0.0398, 0.7033, 0.19], ["O", "2i", 0.1921, 0.2014, 0.5856], ["O", "2i", 0.2326, 0.5314, 0.5171], ["O", "2i", 0.24, 0.5319, 0.9744], ["O", "2i", 0.4386, 0.6005, 0.1895], ["O", "2i", 0.4552, 0.7547, 0.4982], ["N", "2i", 0.0386, 0.2937, 0.2641]], "relaxed_in": "r²SCAN+rVV10", "before_relaxation": {"source": "a measured one from the Crystallography Open Database", "space_group": "P-1", "cell": {"a": 6.77, "b": 7.814, "c": 8.526, "alpha": 78.71, "beta": 85.55, "gamma": 71.8}, "sites": [["C", "2i", 0.0872, 0.1035, 0.2524], ["C", "2i", 0.2496, 0.3345, 0.2765], ["C", "2i", 0.2778, 0.0754, 0.1441], ["C", "2i", 0.4091, 0.1692, 0.2129], ["H", "2i", 0.03, 0.911, 0.79], ["H", "2i", 0.032, 0.628, 0.821], ["H", "2i", 0.04, 0.667, 0.642], ["H", "2i", 0.103, 0.256, 0.668], ["H", "2i", 0.117, 0.029, 0.361], ["H", "2i", 0.239, 0.134, 0.034], ["H", "2i", 0.347, 0.951, 0.15], ["H", "2i", 0.396, 0.681, 0.497], ["H", "2i", 0.458, 0.448, 0.872], ["H", "2i", 0.494, 0.083, 0.299], ["H", "2i", 0.499, 0.789, 0.869], ["P", "2i", 0.2345, 0.5561, 0.1463], ["P", "2i", 0.3034, 0.3395, 0.485], ["O", "2i", 0.0414, 0.6993, 0.1877], ["O", "2i", 0.1957, 0.2115, 0.5893], ["O", "2i", 0.2348, 0.5326, 0.5143], ["O", "2i", 0.2394, 0.5288, 0.975], ["O", "2i", 0.4335, 0.5976, 0.186], ["O", "2i", 0.4575, 0.7504, 0.4998], ["N", "2i", 0.0413, 0.3002, 0.2686]]}}, "notes_on_the_results": {"notes": ["DFT reaches this structure both by itself and after a learned potential has taken the relaxation's first steps. No distortion of lower symmetry was looked for, except any that an order of spins or orbitals brings, so the crystal may be unstable against one.", "The strongest bonds, judged by their lengths, form separate C₈H₂₂P₄O₁₂N₂ groups, and the shortest contact between those is H–O at 1.50 Å. Between atoms other than H it is O–O at 2.53 Å.", "The relaxed crystal is itself among the listed phases, and the Materials Project or the COD lists a sample in its space group.", "No moments survive from a start with parallel spins.", "The band gap is indirect, from the zone-boundary point k = (0.5, 0, 0) to Γ. The least direct gap lies at Γ. Here k is in the reciprocal axes of the conventional cell."]}, "run_times": {"relaxation_and_ground_state": ["The learned potential PET-MAD, first guess at the structure, which DFT may not use (48 atoms): 30 s on 4 vCPUs (AMD EPYC).", "r²SCAN+rVV10 single point, 2 runs (48 atoms, 24 k-points, spin-polarised): 8 to 11 s each on 16 vCPUs (AMD EPYC).", "r²SCAN+rVV10 relaxation, 4 runs (48 atoms): from 8 s (18 k-points, 6 steps) to 24 s (24 k-points, 13 steps) on 16 vCPUs (AMD EPYC), summing to 61 s.", "r²SCAN+rVV10 single point with band energies, 3 runs (48 atoms, 24 k-points): from 11 s (bands at 15 k-points) to 44 s (bands at 114 k-points) on 16 vCPUs, summing to 68 s.", "Together these used 41 vCPU-minutes."]}}